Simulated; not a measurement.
{"formula": "Pd3GeSe", "space_group": "Pmc2_1", "property": "plasma frequency and Fermi velocity", "method": {"name": "r²SCAN", "program": "The DFT code and BoltzTraP2 26.3.1", "known_error": "In our tests on 28 metals, its plasma frequencies missed the measured ones by 13% in the median and were mostly too high, most of all in the magnets Fe and FeSn, at 1.7 and 2.6 times the measured."}, "notes": ["BoltzTraP2 interpolated the bands from 1304 irreducible k-points. The sums over the Fermi surface are at 300 K, without spin–orbit coupling. The plasma frequency is Drude's, unscreened. All electrons are taken to have one mean free path λ, which isn't calculated. Correlations that make electrons heavier are left out."], "structure": {"cell": {"a": 3.953, "b": 7.393, "c": 6.238}, "sites": [["Pd", "2a", 0, 0.0814, 0], ["Pd", "2a", 0, 0.3016, 0.3843], ["Pd", "2b", 0.5, 0.1761, 0.6672], ["Ge", "2b", 0.5, 0.1428, 0.2537], ["Se", "2a", 0, 0.3701, 0.7786]], "relaxed_in": "r²SCAN", "starting_structure": "a calculated one from the Alexandria database"}, "values": {"plasma_frequency_eV": 2.69, "rms_fermi_velocity_1e5_m_per_s": 3.21, "resistivity_times_mean_free_path_1e-16_ohm_m2": 23.2, "lowest_plasma_frequency_eV": 2.11, "highest_plasma_frequency_eV": 3.28, "resistivity_times_mean_free_path_along_best_axis_1e-16_ohm_m2": 15.9, "resistivity_times_mean_free_path_along_worst_axis_1e-16_ohm_m2": 37.3}, "ground_state": {"method": "r²SCAN", "program": "dft", "energy_above_hull_meV_per_atom": 120, "magnetic_order": "none"}, "notes_on_the_results": {"notes": ["The plasma frequency is 3.28 eV along a, 2.53 along c and 2.11 along b, with a root mean square of 2.69. On their own k-mesh, these sums have 0.49 states per eV and atom at the Fermi level.", "The resistivity times λ is 15.9 × 10⁻¹⁶ Ω m² along a, 25.0 along c and 37.3 along b, with a harmonic mean of 23.2."]}, "run_times": {"this_property": ["r²SCAN single point with band energies, 8 runs (10 atoms, 240 k-points): from 17 s (bands at 84 k-points) to 70 s (bands at 652 k-points) on 16 vCPUs (Intel Xeon), summing to 6.0 min.", "BoltzTraP2, band interpolation and Boltzmann transport, 4 runs (10 atoms, 6 bands): from 3 s (84 irreducible k-points) to 9 s (1,304 irreducible k-points) on 4 vCPUs (AMD EPYC), summing to 18 s.", "Together these used 98 vCPU-minutes."]}}